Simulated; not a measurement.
{"formula": "KNbS2", "space_group": "P6_3/mmc", "property": "point defect", "of": {"defect": "Br on S's site"}, "method": {"name": "HSE06 supercell at one k-point, with the atoms held where r²SCAN left them after a search in PBEsol, and corrected for its size", "program": "VASP 6.6.1, with our DFT code for the band gap and the permittivities, and pydefect 0.10.1 for the correction"}, "notes": ["Charges from +1 to −1 were calculated, in a supercell of 72 atoms whose images lie 10.4 Å apart. There, at one mean-value k-point, away from Γ, VASP relaxed eleven defect structures with PBEsol, and then, with r²SCAN, the best at each charge that the defect held. A relaxation stops, often at its first step in the second functional, once it is predicted to gain under 4 meV more in the first or 8 meV in the second, and that gain is counted. One that runs out of steps may have up to 50 meV left. The size correction (after Kumagai and Oba) uses a static permittivity of 7.4 to 13.8 by axis.", "Only the nearest neighbours are listed, so longer bonds may be left out."], "caution": "Some of these results are doubtful; see the notes after them.", "structure": {"cell": {"a": 3.463, "c": 15.542}, "sites": [["K", "2a", 0, 0, 0], ["Nb", "2b", 0, 0, 0.25], ["S", "4f", "1/3", "2/3", 0.1512]], "relaxed_in": "r²SCAN", "starting_structure": "a calculated one from the Materials Project"}, "values": {"host_band_gap_eV": 1.29, "stable_charges": [1, 0], "transition_levels": [{"charges": "+1/0", "above_valence_band_eV": 0.84, "below_conduction_band_eV": 0.44}]}, "ground_state": {"method": "r²SCAN", "program": "our DFT code", "energy_above_hull_meV_per_atom": 0, "magnetic_order": "none"}, "notes_on_the_results": {"notes": ["VASP then ran HSE06 on three of the defect's structures and on the perfect cell, with the atoms held. Those are the states that were stable in r²SCAN or might become so, and the hybrid hasn't tested any other charge. The valence-band top is the perfect cell's highest level, moved by r²SCAN's step from its k-point to the true top, and the gap of 1.3 eV is HSE06's by our DFT code.", "As the Fermi level rises through the gap, the defect's charge goes from +1 to 0. (+1/0) lies 0.84 eV above the valence-band top and 0.44 eV below the conduction-band bottom. No negative state was found to be stable in the gap (though the crossing (0/−1) lies only 0.08 eV inside the conduction band).", "Counting from the valence-band top, the study from r²SCAN's energies, in the same gap, has (+1/0) at 0.85 eV.", "At a charge of +1, it has 3 Nb at 2.67 Å, 3 K at 3.11 Å and 1 S at 3.16 Å, where S had 3 Nb at 2.52 Å, 1 S at 3.07 Å and 3 K at 3.09 Å. At a charge of 0, with one unpaired electron and 58% of the atoms' spin on one Nb, it has 3 Nb at 2.72 to 2.96 Å, 3 K at 3.00 to 3.05 Å and 1 S at 3.28 Å, where S had 3 Nb at 2.52 Å, 1 S at 3.07 Å and 3 K at 3.09 Å, and lies 0.3 Å off the site.", "Another form of this crystal is 5 meV per atom lower, so this one may be unstable to a distortion that this supercell can't hold.", "The remaining notes are on the crystal's structure and ground state.", "At its size, the gap in r²SCAN is typically 20 to 40% too narrow, by our tests, and can be under half the real one."], "on_the_method": {"known_error": "Twenty donors' levels were 0.13 eV from measured ones on average, but the eight deeper than 0.1 eV were 0.3 off and the worst 1.2."}}, "run_times": {"this_property": ["Our DFT code, r²SCAN single point (8 atoms, 98 k-points): 5 s on 4 vCPUs (Intel Xeon).", "Our DFT code, HSE06 single point with band energies (8 atoms, 128 k-points, bands at 5 k-points): 59 s on 16 vCPUs (Intel Xeon).", "Our DFT code, r²SCAN single point with band energies (8 atoms, 162 k-points, bands at 4 k-points): 7 s on 4 vCPUs (Intel Xeon).", "Our DFT code, r²SCAN DFPT Γ-point phonons, permittivity and Born charges with their ground state (8 atoms, 162 k-points, further k-points of its own for the field's response): 16 s on 16 vCPUs (AMD EPYC).", "pydefect, finite-size charge corrections, 13 runs: 2 to 3 s each on 4 vCPUs, summing to 35 s.", "Its runs, timed or not, include those on the perfect crystal, and the semilocal search for the defect's structures."]}}